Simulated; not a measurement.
{"formula": "Bi4Ge3O12", "space_group": "I-43d", "property": "point defect", "of": {"defect": "Sn on Bi's site"}, "method": {"name": "HSE06 supercell at one k-point, with the atoms held where r²SCAN left them after a search in PBEsol, and corrected for its size", "program": "VASP 6.6.1, with our DFT code for the band gap and the permittivities, and pydefect 0.10.1 for the correction", "known_error": "Twenty donors' levels were 0.13 eV from measured ones on average, but the eight deeper than 0.1 eV were 0.3 off and the worst 1.2."}, "notes": ["Only the nearest neighbours are listed, so longer bonds may be left out.", "The remaining notes are on the crystal's structure and ground state.", "With spin–orbit coupling a gap in r²SCAN is usually too narrow, so it needn't be nearer the real one than the gap without."], "caution": "Some of these results are doubtful; see the notes after them.", "structure": {"cell": {"a": 10.543}, "sites": [["Bi", "16c", 0.0865, 0.0865, 0.0865], ["Ge", "12a", 0.375, 0, 0.25], ["O", "48e", 0.0383, 0.1238, 0.6804]], "relaxed_in": "r²SCAN", "starting_structure": "a measured one from the Crystallography Open Database"}, "values": {"host_band_gap_eV": 4.96, "stable_charges": [1, 0, -1], "transition_levels": [{"charges": "+1/0", "above_valence_band_eV": 2.24, "below_conduction_band_eV": 2.72}, {"charges": "0/-1", "above_valence_band_eV": 2.37, "below_conduction_band_eV": 2.59}]}, "ground_state": {"method": "r²SCAN", "program": "our DFT code", "energy_above_hull_meV_per_atom": 0, "magnetic_order": "none"}, "notes_on_the_results": {"notes": ["Charges from +1 to −1 were calculated, in a supercell of 76 atoms whose images lie 10.5 Å apart. There, at one k-point, VASP relaxed seven defect structures with PBEsol, and then, with r²SCAN, the best at each charge that the defect held. A relaxation stops, often at its first step in the second functional, once it is predicted to gain under 4 meV more in the first or 8 meV in the second, and that gain is counted. One that runs out of steps may have up to 50 meV left. The size correction (after Kumagai and Oba) uses a static permittivity of 15.5.", "VASP then ran HSE06 on three of the defect's structures and on the perfect cell, with the atoms held. Those are the states that were stable in r²SCAN or might become so, and the hybrid hasn't tested any other charge. The valence-band top is the perfect cell's highest level, moved by r²SCAN's step from its k-point to the true top, and the gap of 5.0 eV is HSE06's by our DFT code. These values leave out spin–orbit coupling, which narrows the ground state's gap by 0.47 eV.", "As the Fermi level rises through the gap, the defect's charge goes from +1 to 0, then −1. (+1/0) lies 2.24 eV above the valence-band top and 2.72 eV below the conduction-band bottom. (0/−1) lies 2.37 eV above the valence-band top and 2.59 eV below the conduction-band bottom.", "Counting from the valence-band top, the study from r²SCAN's energies, in the same gap, has (+1/0) at 2.16 eV; (0/−1) at 2.37 eV.", "At a charge of −1, it has 6 O at 2.20 to 2.70 Å, where Bi had 6 O at 2.18 to 2.61 Å. At a charge of 0, with one unpaired electron and 51% of the atoms' spin on one Sn, it has 6 O at 2.08 to 2.53 Å, where Bi had 6 O at 2.18 to 2.61 Å. At a charge of +1, it has 6 O at 2.04 to 2.25 Å, where Bi had 6 O at 2.18 to 2.61 Å.", "The charge 0 is stable by only 0.06 eV, which is within this method's error, so it may not be stable at all. In such a compound of Bi, HSE06's gap may be too wide as well as too narrow, and the levels' depths err with it.", "The remaining notes are on the crystal's structure and ground state.", "The ground state's band edges weren't searched for again with spin–orbit coupling, so its gap with that may be too wide.", "Without spin–orbit coupling, a wide gap in r²SCAN of an oxide of Bi is typically within about 10% of the measured edge of absorption."]}, "run_times": {"this_property": ["Our DFT code, HSE06 single point with band energies (38 atoms, 2×2×2 k-mesh, bands at 2 k-points): 2.6 min on 16 vCPUs (Intel Xeon).", "Our DFT code, r²SCAN single point with band energies (38 atoms, 32 k-points, bands at 4 k-points): 48 s on 4 vCPUs (Intel Xeon).", "Our DFT code, r²SCAN DFPT Γ-point phonons, permittivity and Born charges with their ground state (38 atoms, 3×3×3 k-mesh): 12 min on 16 vCPUs (Intel Xeon).", "pydefect, finite-size charge corrections, 8 runs: 2 to 3 s each on 4 vCPUs (Intel Xeon), summing to 17 s.", "Its runs, timed or not, include those on the perfect crystal, and the semilocal search for the defect's structures."]}}